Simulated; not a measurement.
{"formula": "Co8Ge", "space_group": "I4/mmm", "property": "surface energy and work function", "of": {"face": "(1 1 0)", "terminations": ["Co2Ge, with 3 Co at 1.81 Å beneath it as cut", "3 Co, with 3 Co at 1.70 Å beneath it as cut"]}, "method": {"name": "r²SCAN on a slab", "program": "dft", "known_error": "In our r²SCAN tests on four faces of Fe and Ni, work functions were 0.25 to 1.0 eV too low, and Fe's mean surface energy matched measurement; other magnets' are untested."}, "notes": ["The slab was started in the crystal's magnetic order, and no other was tried at the face.", "The surface stress is rough: in our test on one face of a metal, it went from 0.8 to 1.9 N/m with the mesh and the thickness.", "The moments are sizes, for each element's outermost atoms, however deep those lie. Each is within a sphere whose radius is about 0.4 of its atom's shortest bond, so a change in that bond at the face changes the value by that alone.", "The cut breaks 42.4 Co–Co (2.47 to 2.58 Å) and 21.2 Co–Ge (2.55 Å) bonds per nm², for the two new faces together.", "The slab's two sides differ, so its energy and stress are their means, and any pair of numbers is in the order of the terminations.", "The slab is bare and stoichiometric. A learned potential (PET-OMat) chose its cut and starting positions, from which r²SCAN relaxed it, with its middle held. A reconstruction may have been missed, and no other thickness was tried.", "The remaining notes are on the crystal's structure and ground state.", "r²SCAN puts the magnetic metals Cr, Fe and Co too low in energy beside many of their compounds, so one that has been made can seem unstable, most of all where that element is among its competing phases.", "r²SCAN can give a metal moments that are too large, or that the real one lacks, and can choose the wrong order."], "structure": {"cell": {"a": 7.517, "c": 3.553}, "sites": [["Co", "8h", 0.3284, 0.3284, 0], ["Co", "8i", 0.3391, 0, 0], ["Ge", "2a", 0, 0, 0]], "relaxed_in": "r²SCAN", "starting_structure": "a calculated one from the Alexandria database", "slab": {"atoms": 18, "thickness_A": 10.6, "surface_cell": {"a": 3.55, "b": 5.6, "gamma": 71.5}}}, "values": {"mean_surface_energy_J_per_m2": 1.96, "work_function_eV": [4.29, 4.31], "mean_tensile_surface_stress_averaged_over_directions_N_per_m": 2.4, "outer_atoms_move_out_from_slab_middle_A": [{"Co": -0.04, "Ge": 0.03}, {"Co": -0.04}], "moment_within_spheres_of_topmost_atoms_μB": [{"Co": 1.91}, {"Co": 2.04}], "their_moment_within_spheres_in_the_crystal_μB": [{"Co": 1.87}, {"Co": 1.88}]}, "ground_state": {"method": "r²SCAN", "program": "dft", "energy_above_hull_meV_per_atom": 48, "magnetic_order": "ferromagnetic"}, "run_times": {"this_property": ["The learned potential PET-OMat, first guess at the structure, which DFT may not use (9 atoms): 7 s on 4 vCPUs (Intel Xeon).", "The learned potential PET-OMat, screening and relaxations of candidate slabs, 3 runs (at most 96 atoms): from 39 s (1 face) to 3.1 min (13 faces) on 16 vCPUs, summing to 4.5 min.", "r²SCAN relaxation in a fixed cell (45 atoms, 25 k-points, spin-polarised, cell with vacuum, 5 steps): 6 s on one H100 GPU.", "r²SCAN single point (45 atoms, 64 k-points, spin-polarised, cell with vacuum): 2.9 min on 16 vCPUs (AMD EPYC).", "r²SCAN single point, 2 runs (9 atoms, spin-polarised): 3.1 min (3,328 k-points) and 4.1 min (2,048 k-points) on 4 vCPUs.", "r²SCAN single point (18 atoms, 1,152 k-points, spin-polarised): 11 s on one H100 GPU.", "r²SCAN relaxation in a fixed cell, 3 runs (spin-polarised, cell with vacuum): from 67 s (18 atoms, 121 k-points, 4 steps) to 3.6 min (54 atoms, 30 k-points, 5 steps) on 16 vCPUs (AMD EPYC), summing to 5.9 min.", "r²SCAN single point, 4 runs (spin-polarised): from 82 s (9 atoms, 2,304 k-points) to 3.2 min (54 atoms, 64 k-points, cell with vacuum) on 16 vCPUs (AMD EPYC), summing to 8.3 min.", "Together these used 6.2 vCPU-hours and 17 s of an H100.", "These runs were for 4 cuts of its faces together."]}}